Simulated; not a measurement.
{"reaction": "[WOF₃(OH)(H₂O)]⁻ + H⁺ + e⁻ ⇌ [WF₃(OH)₂(H₂O)]⁻", "what": "Reduction of W(V) with 3 × fluoride, at a net charge of −1, to W(IV), with a proton for each electron", "ligand": {"name": "fluoride", "as_a_neutral_molecule": "HF", "SMILES_without_its_movable_protons,_and_with_its_donors_numbered": "[F-:1]"}, "about": "An equilibrium in water at 25 °C and infinite dilution, of the sort that decides what wet etches, cleans and polishes dissolve and keep in solution. A complex here has one central atom, and is given in its lowest form found, with whatever number of bound waters that has. Ions and ligands are crossed to fill series, so many of these species would really precipitate, polymerise or react further, or form too slowly to be seen, and none of that is considered.", "series": ["Reduction of M(V) with 3 × fluoride, at a net charge of −1, to M(IV), with a proton for each electron", "Reduction of W(V) with 3 × L, at a net charge of −1, to W(IV), with a proton for each electron", "Reduction of W(V) with n × fluoride, at a net charge of −1, to W(IV), with a proton for each electron", "Reduction of W(V) with 3 × fluoride, at a net charge of q, to W(IV), with a proton for each electron"], "method": {"solvent": "There are two models of the water, both inside a continuum. The fuller one gives each solute 12 explicit outer waters, beyond any that are bound to its centre. The other has no outer waters. The continuum has no hydrogen bonds, and hydrates small or highly charged ions too weakly, so without outer waters a reaction that neutralises charge is often too favourable by many powers of ten.", "structures": "The learned potential OrbMol-v2, with a cheap continuum and corrections from DFT, searched the number of bound waters, the donors, the protons' places, the shape and the conformation. The lowest forms were then relaxed in B3LYP-D4 by PySCF, in C-PCM water with SMD's radii, with def2-SVP on H to F, def2-TZVP on heavier atoms (less the main groups' f functions), and diffuse functions on N, chalcogens and halogens. They were ranked by their free energy in ωB97M-V, the main method, less 8 kJ/mol for each bound water, which is our estimate of its gain from outer waters. The lowest was given outer waters, as were any close second and any likely form with one or two more bound waters, which may last only among outer ones. The lowest of those was then taken, by that method and the potential's vibrations, or by DFT's own where those were in doubt. It's used in every method. The model with no outer waters uses the form from which that cluster was begun, which needn't be its own lowest. Except under its clusters, a species is described below as it is with no outer waters.", "outer_waters": "The learned potential searched about 250 arrangements of the outer waters on that form, and B3LYP-D4 relaxed the whole of the likeliest cluster in which the solute keeps its protons and ligands. Its vibrations are from one-sided differences of DFT's forces, less the potential's estimate of their anharmonic error. A solute X has the chemical potential of X(H₂O)₁₂, less that of (H₂O)₁₂ at a twelfth of the liquid's concentration. One minimum so stands for the liquid's many arrangements. Bound waters may come off as it relaxes, which leaves more than 12 outer ones, and those further ones are subtracted at water's own chemical potential. The solute's conformation isn't searched again among the waters, so it may keep an inner hydrogen bond that they would really open. A free ligand, or an ion with only water's ligands, usually has the mean of two or three independent searches. Any CCSD(T) value with outer waters is ωB97M-V's, plus what CCSD(T) changes in the reaction without them, in which each proton is for this counted as H₃O⁺ less H₂O. There is none if a species has another form among the waters.", "free_energies": "All methods share the terms for nuclear motion: a rigid rotor with B3LYP-D4's unscaled harmonic vibrations, from differences of its forces, with Grimme's free-rotor entropy for modes under about 100 cm⁻¹. Small imaginary wavenumbers, which waters' nearly free turns often give, count as real. The terms include the spin's multiplicity and the symmetry number, which for a complex and its clusters is that of its donors on the nearest ideal polyhedron, halved if it's chiral and its ligand isn't. A linear complex has the whole molecule's, if that is larger. Other forms, conformers and orbital degeneracy aren't counted. Solutes are at 1 mol/L, and water is the pure liquid.", "stand_ins": "So it searched again, with a closed-shell element standing in for the centre, for the forms and outer waters of [WOF₃(OH)(H₂O)]⁻, and for the forms and outer waters of [WF₃(OH)₂(H₂O)]⁻. DFT relaxed both results with the real element, and the second was taken if it was clearly lower or a new form.", "energies": "Final energies are single points by PySCF, in the def2-TZVPD basis with density fitting, in SMD's continuum of water at 25 °C, with SMD18's radii for Br and I and at least 2 Å for each metal. Elements past Kr have def2's scalar-relativistic core potentials, and there is no other relativity, no spin–orbit coupling and no counterpoise correction. The second continuum is C-PCM, with 1.2 times the van der Waals radii (1.32 Å for H, and at least 2.4 Å for metals) and no surface tensions. The values in a vacuum are on the same structures. There most ions with two or more negative charges don't bind their last electrons, which only the basis holds in. Open shells are unrestricted. Several fillings of the centre's open shell were tried where its levels lie close.", "water": "With outer waters, a water molecule's chemical potential is the step from (H₂O)₁₂ to (H₂O)₁₃, by the means of about 16 searches of each. Without them, it's that of one molecule in the continuum, at 55.34 mol/L.", "electrons": "The electron is at the standard hydrogen electrode, with H₂ gas at 1 bar calculated in the same method.", "properties": "Charges, spins and Wiberg's bond orders are of ωB97M-V's orbitals in SMD, in intrinsic atomic orbitals that are built on the free atoms' Hartree–Fock orbitals. The frontier levels are that calculation's too, where the lowest empty one is often a diffuse state, and the dipole is about the centre of mass.", "tests": "Of 464 species that were searched again with twice the starts, 13 came out over 14 kJ/mol lower with outer waters, which is 2.5 powers of ten in a constant, and 13 as much higher. The largest fall was 25 kJ/mol. Of 925 searches of outer waters on ions that had several, 1 ended over 25 kJ/mol above their middle one, or the lower of two. Such a stray is left out, but wouldn't be noticed in a complex with a ligand, which nearly always has only one. In 189 reactions with no outer waters, ωB97M-V/def2-QZVPPD was 2.9 kJ/mol from the main method on average (4.2% of their free energies' mean size). In 189 reactions with no outer waters, ωB97M-V by Psi4 was 0.9 kJ/mol from the main method on average (1.3% of their free energies' mean size).", "runs": "The runs below include those on rival forms, whose warnings needn't apply to the forms that are used."}, "results": [{"model": "with 12 outer waters", "equation": "[WOF₃(OH)(H₂O)]⁻ + H⁺ + e⁻ ⇌ [WF₃(OH)₂(H₂O)]⁻", "known_error": "Against 76 potentials that were measured, or follow from measured constants, ωB97M-V's values with 12 outer waters were 0.20 V off on average (34% of their mean size), with a mean error of +0.12. The other methods' average misses were: PBE0-D3(BJ) 0.19, r²SCAN-D4 0.31, CCSD(T) 0.08 (on 12). Between like-charged cases that differ only in the ion or the ligand, the 104 changes were off by 35% of their measured mean size, and 96% of the 83 of 0.2 V or more had the right sign. Within one oxidation state, the 46 changes were off by 14% of their measured mean size, and 100% of the 35 of 0.2 V or more had the right sign. The check of ωB97M-V, whose marks were 0.3 V, 50% and 85%, was passed. For the 6 with this case's charges, the mean error was +0.17, with a standard deviation of 0.39. Too few have this ion or this ligand to give an error for those.", "scatter": "Independent searches of one solute's outer waters scatter by about 6 kJ/mol, which here is a standard deviation of about 0.08 in the value.", "standard potential against the hydrogen electrode, in V": {"ωB97M-V": -0.78, "PBE0-D3(BJ)": -0.82, "r²SCAN-D4": -1.09}, "agreement": "The 3 methods agree in sign, and span 0.31, or 40% of ωB97M-V's value. They share the structures and the model of the water, whose errors aren't in that spread."}, {"model": "with no outer waters", "equation": "[WOF₃(OH)(H₂O)]⁻ + H⁺ + e⁻ ⇌ [WF₃(OH)₂(H₂O)]⁻", "known_error": "Against 76 potentials that were measured, or follow from measured constants, ωB97M-V's values with no outer waters were 0.47 V off on average (83% of their mean size), with a mean error of +0.43. The other methods' average misses were: PBE0-D3(BJ) 0.36, r²SCAN-D4 0.27, LC-ωPBE-D3(BJ) 0.44, CCSD(T) 0.29 (on 12). Between like-charged cases that differ only in the ion or the ligand, the 104 changes were off by 29% of their measured mean size, and 99% of the 83 of 0.2 V or more had the right sign. Within one oxidation state, the 46 changes were off by 18% of their measured mean size, and 100% of the 35 of 0.2 V or more had the right sign. The check of ωB97M-V, whose marks were 0.3 V, 50% and 85%, was missed. For the 6 with this case's charges, the mean error was +0.29, with a standard deviation of 0.45. Too few have this ion or this ligand to give an error for those.", "standard potential against the hydrogen electrode, in V": {"ωB97M-V": -0.99, "PBE0-D3(BJ)": -1.06, "r²SCAN-D4": -1.29, "LC-ωPBE-D3(BJ)": -0.91}, "agreement": "The 4 methods agree in sign, and span 0.38, or 38% of ωB97M-V's value. They share the structures and the model of the water, whose errors aren't in that spread.", "in_another_continuum": {"ωB97M-V in C-PCM": -1.09}}], "change_per_unit_of_pH_V": -0.059, "free_energy's_parts_kJ_per_mol, with H₂ as the reductant": {"ωB97M-V energy in a vacuum": 172.1, "ωB97M-V SMD solvation": -105.3, "B3LYP-D4 nuclear motion, with spin and symmetry": 28.5, "total with no outer waters": 95.3, "ωB97M-V change to the model with outer waters": -19.8, "total with 12 outer waters": 75.4}, "species": [{"species": "[WOF₃(OH)(H₂O)]⁻", "spin": "doublet", "spins_tried": ["doublet"], "ωB97M-V_⟨S²⟩": 0.754, "coordination_number": 6, "shape": "distorted octahedral", "opposite_each_other": ["F and F", "F and OH", "H₂O and O"], "bonds_to_the_centre": [{"donor": "F", "B3LYP-D4_lengths_Å": [1.971, 1.974, 1.988], "ωB97M-V_bond_orders": [0.55, 0.55, 0.52]}, {"donor": "O", "B3LYP-D4_lengths_Å": [1.722], "ωB97M-V_bond_orders": [1.77]}, {"donor": "OH", "B3LYP-D4_lengths_Å": [1.97], "ωB97M-V_bond_orders": [0.71]}, {"donor": "H₂O", "B3LYP-D4_lengths_Å": [2.404], "ωB97M-V_bond_orders": [0.18]}], "ωB97M-V_charges_e": {"W": 2.0, "F, on average": -0.63, "H₂O": 0.12, "O": -0.71, "OH": -0.51}, "ωB97M-V_spin_on_the_centre": 0.93, "most_positive_proton": {"on": "O", "ωB97M-V_charge_e": 0.431, "B3LYP-D4_bond_length_Å": 0.971}, "ωB97M-V_levels_eV": {"highest filled": -7.33, "lowest empty": 0.873}, "ωB97M-V_dipole_D": 6.69, "ωB97M-V_SMD_solvation_energy_kJ_per_mol": -289.1, "B3LYP-D4_zero_point_energy_kJ_per_mol": 120.8, "symmetry_number": 1, "searched": {"relaxations by the learned potential": 352, "constitutions ranked by DFT": 13, "forms that DFT began to relax": 20}, "other_forms": [{"form": "[WOF₃(OH)]⁻", "spin": "doublet", "shape": "trigonal bipyramidal", "donors": {"F": 3, "O": 1, "OH": 1}, "free_energy_above_it_with_no_outer_waters_kJ_per_mol": {"ωB97M-V": 4.7, "PBE0-D3(BJ)": -2.3, "r²SCAN-D4": 3.8, "LC-ωPBE-D3(BJ)": 1.4}}], "B3LYP-D4_harmonic_wavenumbers_cm⁻¹": "109 132 136 152 179 189 207 213 252 254 256 372 402 498 512 532 555 590 795 954 1568 3752 3756 3829", "B3LYP-D4_atoms_Å": "W 0.000 0.000 0.000; F 0.631 0.959 1.605; F -0.155 -1.421 -1.357; F -1.079 -1.152 1.209; O 1.528 -1.629 0.889; O -1.184 1.114 -0.568; O 1.674 0.564 -0.872; H 1.293 -1.984 1.762; H 1.860 0.120 -1.715; H 2.448 -1.328 0.967", "its_clusters_with_outer_waters": [{"hydrogen_bonds_given_to_the_outer_waters": 3, "hydrogen_bonds_taken_from_them": 6, "ωB97M-V_charge_on_them_e": -0.09, "B3LYP-D4_bonds_to_the_centre_Å": {"F": [1.98, 2.009, 2.013], "O": [1.721], "OH": [1.973], "H₂O": [2.245]}, "ωB97M-V_chemical_potential_less_that_with_no_outer_waters_kJ_per_mol": -1.0}], "the_first_cluster's_B3LYP-D4_atoms_Å": "W 0.000 0.000 0.000; F 0.291 1.343 1.465; F 0.259 -1.410 -1.366; F -0.200 -1.452 1.379; O 2.118 -0.536 0.518; O -1.679 0.313 -0.208; O 0.828 1.294 -1.238; H 2.424 -0.753 1.443; H 0.740 1.147 -2.218; H 2.912 -0.295 -0.022; O 2.722 -1.623 -2.678; H 1.851 -1.571 -2.235; H 3.306 -1.051 -2.136; O 0.557 1.345 -3.924; H 1.283 0.859 -4.381; H 0.803 2.298 -3.948; O -0.041 3.896 -1.107; H 0.181 2.932 -1.094; H 0.486 4.252 -0.371; O 1.401 1.030 3.956; H 0.946 1.167 3.100; H 1.998 1.813 4.034; O 2.894 -1.043 3.019; H 3.837 -0.854 3.135; H 2.419 -0.292 3.461; O 3.014 3.278 3.811; H 2.716 3.452 2.882; H 3.950 3.038 3.734; O 1.071 4.094 -3.634; H 2.017 4.284 -3.547; H 0.718 4.135 -2.711; O 4.221 0.110 -1.059; H 5.108 0.005 -0.683; H 4.041 1.083 -1.101; O 2.505 -0.272 -5.036; H 3.358 0.160 -5.191; H 2.628 -0.791 -4.199; O 1.913 3.611 1.314; H 2.487 3.376 0.552; H 1.289 2.858 1.362; O -0.446 -1.251 4.110; H 0.151 -0.514 4.329; H -0.371 -1.328 3.136; O 3.164 2.593 -1.000; H 2.286 2.135 -1.119; H 3.235 3.207 -1.747"}, {"species": "[WF₃(OH)₂(H₂O)]⁻", "spin": "triplet", "spins_tried": ["triplet", "singlet"], "ωB97M-V_⟨S²⟩": 2.006, "coordination_number": 6, "shape": "octahedral", "opposite_each_other": ["F and H₂O", "F and OH", "F and OH"], "bonds_to_the_centre": [{"donor": "F", "B3LYP-D4_lengths_Å": [2.012, 2.013, 2.015], "ωB97M-V_bond_orders": [0.51, 0.51, 0.53]}, {"donor": "OH", "B3LYP-D4_lengths_Å": [1.974, 1.974], "ωB97M-V_bond_orders": [0.75, 0.75]}, {"donor": "H₂O", "B3LYP-D4_lengths_Å": [2.202], "ωB97M-V_bond_orders": [0.32]}], "ωB97M-V_charges_e": {"W": 1.83, "F, on average": -0.67, "OH, on average": -0.51, "H₂O": 0.19}, "ωB97M-V_spin_on_the_centre": 1.82, "most_positive_proton": {"on": "O", "ωB97M-V_charge_e": 0.441, "B3LYP-D4_bond_length_Å": 0.974}, "ωB97M-V_levels_eV": {"highest filled": -7.034, "lowest empty": 0.762}, "ωB97M-V_dipole_D": 14.76, "ωB97M-V_SMD_solvation_energy_kJ_per_mol": -394.4, "B3LYP-D4_zero_point_energy_kJ_per_mol": 148.8, "symmetry_number": 1, "searched": {"relaxations by the learned potential": 704, "constitutions ranked by DFT": 27, "forms that DFT began to relax": 38}, "other_forms": [{"form": "[WF₃(OH)₂]⁻", "spin": "triplet", "shape": "trigonal bipyramidal", "donors": {"F": 3, "OH": 2}, "free_energy_above_it_with_no_outer_waters_kJ_per_mol": {"ωB97M-V": 17.8, "PBE0-D3(BJ)": 9.9, "r²SCAN-D4": 14.7, "LC-ωPBE-D3(BJ)": 16.2}}, {"form": "[WOF₃(H₂O)₂]⁻", "spin": "singlet", "shape": "octahedral", "donors": {"F": 3, "H₂O": 2, "O": 1}, "free_energy_above_it_with_no_outer_waters_kJ_per_mol": {"ωB97M-V": 50.9, "PBE0-D3(BJ)": 63.8, "r²SCAN-D4": 65.8, "LC-ωPBE-D3(BJ)": 76.1}}], "B3LYP-D4_harmonic_wavenumbers_cm⁻¹": "104 140 143 155 162 180 195 197 230 267 359 368 383 448 467 490 501 539 617 677 815 837 1604 3711 3754 3757 3781", "B3LYP-D4_atoms_Å": "W 0.000 0.000 0.000; F 0.752 0.183 -1.858; F -1.733 0.460 -0.916; F 0.352 1.950 0.366; O -0.955 -0.133 1.723; O 1.799 -0.443 0.680; O -0.398 -2.119 -0.445; H -1.320 -1.004 1.951; H 2.044 -1.382 0.677; H 0.384 -2.699 -0.471; H -1.036 -2.563 0.140", "its_clusters_with_outer_waters": [{"hydrogen_bonds_given_to_the_outer_waters": 3, "hydrogen_bonds_taken_from_them": 6, "ωB97M-V_charge_on_them_e": -0.16, "B3LYP-D4_bonds_to_the_centre_Å": {"F": [2.012, 2.022, 2.035], "OH": [1.971, 1.985], "H₂O": [2.155]}, "ωB97M-V_chemical_potential_less_that_with_no_outer_waters_kJ_per_mol": -20.8}], "the_first_cluster's_B3LYP-D4_atoms_Å": "W 0.000 0.000 0.000; F -0.609 -0.340 -1.898; F -1.959 -0.196 0.414; F -0.253 2.000 -0.283; O 0.419 0.329 1.897; O 1.867 0.139 -0.660; O 0.207 -2.124 0.299; H 0.658 -0.460 2.413; H 2.327 -0.723 -0.753; H 1.105 -2.454 0.018; H 0.046 -2.422 1.245; O 2.426 1.910 -2.686; H 3.255 2.337 -2.376; H 2.203 1.269 -1.967; O -1.280 1.472 3.615; H -0.574 1.173 2.979; H -0.831 2.002 4.290; O 0.646 -1.477 -4.017; H 1.288 -0.804 -4.350; H 0.205 -1.057 -3.247; O 2.169 -3.538 -3.182; H 1.615 -4.333 -3.181; H 1.576 -2.806 -3.509; O 2.478 0.395 -4.914; H 2.540 0.977 -4.108; H 3.350 -0.019 -4.993; O -2.072 -1.150 4.007; H -2.194 -1.352 4.947; H -1.812 -0.198 3.979; O 1.443 3.649 1.057; H 2.241 3.081 1.038; H 0.776 3.106 0.584; O -0.299 -2.838 2.798; H 0.497 -2.867 3.350; H -0.911 -2.205 3.255; O 4.709 3.029 -1.476; H 4.432 2.583 -0.639; H 5.534 2.589 -1.733; O 2.625 -2.591 -0.712; H 3.343 -3.064 -0.265; H 2.518 -3.013 -1.608; O -3.324 1.800 1.700; H -2.704 1.861 2.456; H -2.915 1.099 1.152; O 3.550 1.798 0.684; H 3.990 1.324 1.405; H 2.955 1.136 0.243"}], "run_times": ["a search by a learned potential (OrbMol-v2, with a cheap continuum), with single points and forces by B3LYP-D4 in C-PCM water in PySCF, 3 runs (10 to 11 atoms): 165 to 241 s each on 8 vCPUs (AMD EPYC).", "relaxation of the likeliest forms by B3LYP-D4 in C-PCM water, in PySCF, 6 runs (10 to 11 atoms): 247 to 828 s each on 8 vCPUs (AMD EPYC, Intel Xeon).", "a search by a learned potential (OrbMol-v2, with a cheap continuum and a closed-shell stand-in for the centre), with single points and forces by B3LYP-D4 in C-PCM water in PySCF, 3 runs (11 to 13 atoms): 171 to 211 s each on 8 vCPUs (AMD EPYC).", "a search by a learned potential (OrbMol-v2, with a cheap continuum), with single points by B3LYP-D4 in C-PCM water in PySCF (3 atoms): 18 s on 8 vCPUs (AMD EPYC).", "relaxation of the likeliest forms by B3LYP-D4 in C-PCM water, in PySCF (3 atoms): 17 s on 4 vCPUs (AMD EPYC).", "vibrations by B3LYP-D4 in C-PCM water, in PySCF, 5 runs (2 to 11 atoms): 5 to 307 s each on 4 vCPUs (AMD EPYC, Intel Xeon).", "def2-TZVPD single points in PySCF, in four functionals in SMD water, and in ωB97M-V also in C-PCM and a vacuum, 16 runs (2 to 11 atoms): 5 to 311 s each on 4 vCPUs (AMD EPYC, Intel Xeon).", "vibrations by B3LYP-D4 in C-PCM water, in PySCF, 2 runs (10 to 11 atoms): 122 to 140 s each on 16 vCPUs (AMD EPYC).", "a search of outer waters by a learned potential (OrbMol-v2, with a cheap continuum), 2 runs (46 to 47 atoms): 704 to 832 s each on 32 vCPUs (AMD EPYC).", "relaxation with outer waters by B3LYP-D4 in C-PCM water, in PySCF, 4 runs (46 to 47 atoms): 886 to 1,388 s each on 16 vCPUs (AMD EPYC, Intel Xeon).", "a search of outer waters by a learned potential (OrbMol-v2, with a cheap continuum), with a closed-shell stand-in for the centre, 2 runs (46 to 47 atoms): 842 to 1,132 s each on 32 vCPUs (AMD EPYC, Intel Xeon).", "vibrations with outer waters by B3LYP-D4 in C-PCM water, in PySCF, 4 runs (46 to 47 atoms): 1,592 to 1,868 s each on 32 vCPUs (AMD EPYC, Intel Xeon).", "def2-TZVPD single points in PySCF, in three functionals in SMD water, 2 runs (46 to 47 atoms): 1,267 to 1,322 s each on 16 vCPUs (Intel Xeon).", "relaxation by B3LYP-D4 in C-PCM water, in PySCF (2 atoms): 17 s on 4 vCPUs (AMD EPYC)."]}